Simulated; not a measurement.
{"series": "on α-cristobalite SiO₂(101) with 4.9 single silanols per nm²: first MCl₄ binds at O–H and loses Cl as HCl; and in this step the radical OH replaces the grafted group's Cl, which leaves as a radical", "what_changes": "the central atom M", "about": "These values are gathered from the members' own records, and the series may have further members that aren't given here. A pair of members is compared in the methods that have both. The methods disagree on it if two put it in opposite orders, each by more than any stated margin, and it's otherwise too close to tell if one is within that margin. Signs are counted likewise. A percentage is null where the mean size is within the margin. Agreement between methods doesn't show that they're right.", "quantities": [{"quantity": "the saddle's energy from the gas, in eV", "methods_and_checks": [{"for": ["Si"], "about": "Plane-wave PAW DFT on slabs in VASP 6.6.1, with no zero-point terms. A learned potential proposed the structures, r²SCAN+rVV10 converged them, and any other method is a single point on those. This sort of step hasn't been checked against measurements. Where 17 of our saddles' energies from the gas were set against experiments, mostly for small molecules on silicon and metals, r²SCAN+rVV10 was off by 0.38 eV on average (70% of their mean size), and too low in 16. On the same structures the error was 0.30 eV (55%) in rev-vdW-DF2, 0.28 eV (51%) in RPBE. These checks, and any counts of repeated searches, are from calculations in our DFT code, another code. On our DFT code's structures for 81 cases, VASP's barriers and energies differed from that code's by a mean 0.016 eV in r²SCAN+rVV10 (1.4% of their mean size), by 0.009 eV or less in HSE06-D3(BJ) and RPBE (under 1%), and by 0.031 eV in rev-vdW-DF2 (3%). In the 38 quickest of 64 cases that were repeated whole, r²SCAN+rVV10's values differed by a median 0.013 eV (1%). But three of those searches ended with another path or site, and had values up to fourfold, or 1.5 eV, apart. RPBE has no dispersion term, so can put a state that dispersion binds, as it does a large adsorbed molecule, far too high. The methods' agreement is therefore also counted without it. A value “on a cluster” is a hybrid's on the slab, corrected to the named method on a cluster that is cut from it, and so isn't independent of that hybrid's."}, {"for": ["Zr"], "about": "Plane-wave PAW DFT on slabs in VASP 6.6.1, with no zero-point terms. A learned potential proposed the structures, r²SCAN+rVV10 converged them, and any other method is a single point on those. This sort of step hasn't been checked against measurements. Where 17 of our saddles' energies from the gas were set against experiments, mostly for small molecules on silicon and metals, r²SCAN+rVV10 was off by 0.38 eV on average (70% of their mean size), and too low in 16. On the same structures the error was 0.30 eV (55%) in rev-vdW-DF2, 0.28 eV (51%) in RPBE. These checks, and any counts of repeated searches, are from calculations in our DFT code, another code. On our DFT code's structures for 81 cases, VASP's barriers and energies differed from that code's by a mean 0.016 eV in r²SCAN+rVV10 (1.4% of their mean size), by 0.009 eV or less in HSE06-D3(BJ) and RPBE (under 1%), and by 0.031 eV in rev-vdW-DF2 (3%). In the 38 quickest of 64 cases that were repeated whole, r²SCAN+rVV10's values differed by a median 0.013 eV (1%). But three of those searches ended with another path or site, and had values up to fourfold, or 1.5 eV, apart. RPBE has no dispersion term, so can put a state that dispersion binds, as it does a large adsorbed molecule, far too high. The methods' agreement is therefore also counted without it."}], "members": [{"member": "Si", "note": "Its own record lists a doubt.", "r²SCAN+rVV10": -0.11, "CCSD(T) on a cluster": 0.17, "HSE06-D3(BJ)": 0.03, "rev-vdW-DF2": -0.25, "RPBE": 0.13, "ωB97M-V on a cluster": 0.05}, {"member": "Zr", "note": "Its own record lists a doubt. Its radical was aimed by rule. It takes a hydrogen bond from an OH neither at the path's start nor at its top saddle.", "r²SCAN+rVV10": -0.83, "HSE06-D3(BJ)": -0.68, "rev-vdW-DF2": -1.04, "RPBE": -0.59}], "agreement": {"margin": 0.03, "all methods but CCSD(T) on a cluster and RPBE and ωB97M-V on a cluster": {"on_each_member's_sign": {"agree": 1, "disagree": 0, "too_close_to_tell": 1}, "on_each_pair's_order": {"agree": 1, "disagree": 0}}, "all methods": {"on_each_member's_sign": {"agree": 1, "disagree": 1}, "on_each_pair's_order": {"agree": 1, "disagree": 0}}, "HSE06-D3(BJ) against r²SCAN+rVV10": {"on_each_member's_sign": {"agree": 1, "disagree": 0, "too_close_to_tell": 1}, "on_each_pair's_order": {"agree": 1, "disagree": 0}, "mean_difference": 0.145, "mean_absolute_difference_as_percent_of_the_mean_size": 30.9, "mean_absolute_difference_in_changes_between_members_as_percent_of_their_mean_size": 1.4}, "rev-vdW-DF2 against r²SCAN+rVV10": {"on_each_member's_sign": {"agree": 2, "disagree": 0}, "on_each_pair's_order": {"agree": 1, "disagree": 0}, "mean_difference": -0.175, "mean_absolute_difference_as_percent_of_the_mean_size": 37.2, "mean_absolute_difference_in_changes_between_members_as_percent_of_their_mean_size": 9.7}, "RPBE against r²SCAN+rVV10": {"on_each_member's_sign": {"agree": 1, "disagree": 1}, "on_each_pair's_order": {"agree": 1, "disagree": 0}, "mean_difference": 0.24, "mean_absolute_difference_as_percent_of_the_mean_size": 51.1, "mean_absolute_difference_in_changes_between_members_as_percent_of_their_mean_size": 0.0}}}, {"quantity": "the reaction energy, in eV", "methods_and_checks": [{"for": ["Si"], "about": "Plane-wave PAW DFT on slabs in VASP 6.6.1, with no zero-point terms. A learned potential proposed the structures, r²SCAN+rVV10 converged them, and any other method is a single point on those. This sort of step hasn't been checked against measurements. Where 17 of our saddles' energies from the gas were set against experiments, mostly for small molecules on silicon and metals, r²SCAN+rVV10 was off by 0.38 eV on average (70% of their mean size), and too low in 16. On the same structures the error was 0.30 eV (55%) in rev-vdW-DF2, 0.28 eV (51%) in RPBE. These checks, and any counts of repeated searches, are from calculations in our DFT code, another code. On our DFT code's structures for 81 cases, VASP's barriers and energies differed from that code's by a mean 0.016 eV in r²SCAN+rVV10 (1.4% of their mean size), by 0.009 eV or less in HSE06-D3(BJ) and RPBE (under 1%), and by 0.031 eV in rev-vdW-DF2 (3%). In the 38 quickest of 64 cases that were repeated whole, r²SCAN+rVV10's values differed by a median 0.013 eV (1%). But three of those searches ended with another path or site, and had values up to fourfold, or 1.5 eV, apart. RPBE has no dispersion term, so can put a state that dispersion binds, as it does a large adsorbed molecule, far too high. The methods' agreement is therefore also counted without it. A value “on a cluster” is a hybrid's on the slab, corrected to the named method on a cluster that is cut from it, and so isn't independent of that hybrid's."}, {"for": ["Zr"], "about": "Plane-wave PAW DFT on slabs in VASP 6.6.1, with no zero-point terms. A learned potential proposed the structures, r²SCAN+rVV10 converged them, and any other method is a single point on those. This sort of step hasn't been checked against measurements. Where 17 of our saddles' energies from the gas were set against experiments, mostly for small molecules on silicon and metals, r²SCAN+rVV10 was off by 0.38 eV on average (70% of their mean size), and too low in 16. On the same structures the error was 0.30 eV (55%) in rev-vdW-DF2, 0.28 eV (51%) in RPBE. These checks, and any counts of repeated searches, are from calculations in our DFT code, another code. On our DFT code's structures for 81 cases, VASP's barriers and energies differed from that code's by a mean 0.016 eV in r²SCAN+rVV10 (1.4% of their mean size), by 0.009 eV or less in HSE06-D3(BJ) and RPBE (under 1%), and by 0.031 eV in rev-vdW-DF2 (3%). In the 38 quickest of 64 cases that were repeated whole, r²SCAN+rVV10's values differed by a median 0.013 eV (1%). But three of those searches ended with another path or site, and had values up to fourfold, or 1.5 eV, apart. RPBE has no dispersion term, so can put a state that dispersion binds, as it does a large adsorbed molecule, far too high. The methods' agreement is therefore also counted without it."}], "members": [{"member": "Si", "note": "Its own record lists a doubt.", "r²SCAN+rVV10": -1.17, "HSE06-D3(BJ)": -1.11, "rev-vdW-DF2": -1.21, "RPBE": -1.05}, {"member": "Zr", "note": "Its own record lists a doubt. Its radical was aimed by rule. It takes a hydrogen bond from an OH neither at the path's start nor at its top saddle.", "r²SCAN+rVV10": -0.42, "HSE06-D3(BJ)": -0.41, "rev-vdW-DF2": -0.58, "RPBE": -0.48}], "agreement": {"margin": 0.03, "all methods but RPBE": {"on_each_member's_sign": {"agree": 2, "disagree": 0}, "on_each_pair's_order": {"agree": 1, "disagree": 0}}, "all methods": {"on_each_member's_sign": {"agree": 2, "disagree": 0}, "on_each_pair's_order": {"agree": 1, "disagree": 0}}, "HSE06-D3(BJ) against r²SCAN+rVV10": {"on_each_member's_sign": {"agree": 2, "disagree": 0}, "on_each_pair's_order": {"agree": 1, "disagree": 0}, "mean_difference": 0.035, "mean_absolute_difference_as_percent_of_the_mean_size": 4.4, "mean_absolute_difference_in_changes_between_members_as_percent_of_their_mean_size": 6.7}, "rev-vdW-DF2 against r²SCAN+rVV10": {"on_each_member's_sign": {"agree": 2, "disagree": 0}, "on_each_pair's_order": {"agree": 1, "disagree": 0}, "mean_difference": -0.1, "mean_absolute_difference_as_percent_of_the_mean_size": 12.6, "mean_absolute_difference_in_changes_between_members_as_percent_of_their_mean_size": 16.0}, "RPBE against r²SCAN+rVV10": {"on_each_member's_sign": {"agree": 2, "disagree": 0}, "on_each_pair's_order": {"agree": 1, "disagree": 0}, "mean_difference": 0.03, "mean_absolute_difference_as_percent_of_the_mean_size": 11.3, "mean_absolute_difference_in_changes_between_members_as_percent_of_their_mean_size": 24.0}}}]}